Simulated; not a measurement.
{"formula": "C8H12F6N3P", "space_group": "P-1", "property": "spin–orbit splittings at the band edges", "method": {"name": "r²SCAN with spin–orbit coupling", "program": "dft", "known_error": "In our tests on 11 semiconductors with no atom heavier than tellurium, r²SCAN's split-off energies were typically 5% under the measured ones (in Carrier and Wei, arXiv:cond-mat/0403409), while its gaps are usually too narrow, and its spin splittings have had only one test against measurement (Sakano et al., arXiv:1205.3005)."}, "notes": ["The bands, and so the gap, were made self-consistent with spin–orbit coupling, with no atom moved.", "The crystal has an inversion, which with time reversal keeps every level twofold, so no band's spins are split.", "Coordinates of k are in the reciprocal axes of the conventional cell.", "The remaining notes are on the crystal's structure and ground state.", "In a crystal of molecules, the gap in r²SCAN+rVV10 was typically 35 to 45% narrower than by G₀W₀ in our tests."], "structure": {"cell": {"a": 7.845, "b": 7.888, "c": 9.297, "alpha": 87.57, "beta": 86.11, "gamma": 76.19}, "sites": [["C", "2i", 0.0017, 0.2937, 0.1206], ["C", "2i", 0.1075, 0.7221, 0.7384], ["C", "2i", 0.1975, 0.2573, 0.1416], ["C", "2i", 0.2915, 0.6872, 0.768], ["C", "2i", 0.3004, 0.9995, 0.3026], ["C", "2i", 0.315, 0.9421, 0.0717], ["C", "2i", 0.3693, 0.7885, 0.1461], ["C", "2i", 0.4018, 0.7039, 0.4095], ["H", "2i", 0.0236, 0.7931, 0.9594], ["H", "2i", 0.0401, 0.573, 0.9218], ["H", "2i", 0.07, 0.8524, 0.6884], ["H", "2i", 0.0901, 0.6283, 0.6606], ["H", "2i", 0.2256, 0.3296, 0.2306], ["H", "2i", 0.2674, 0.2939, 0.0444], ["H", "2i", 0.2797, 0.068, 0.4025], ["H", "2i", 0.302, 0.9709, 0.9582], ["H", "2i", 0.3057, 0.624, 0.4213], ["H", "2i", 0.3988, 0.7772, 0.5064], ["H", "2i", 0.4148, 0.6562, 0.111], ["H", "2i", 0.4669, 0.3774, 0.6119], ["P", "2i", 0.1229, 0.2281, 0.6803], ["N", "2i", 0.2727, 0.0719, 0.1717], ["N", "2i", 0.3588, 0.8279, 0.2896], ["N", "2i", 0.4366, 0.6579, 0.7975], ["F", "2i", 0.0134, 0.1421, 0.575], ["F", "2i", 0.0512, 0.6231, 0.2775], ["F", "2i", 0.0742, 0.1045, 0.8127], ["F", "2i", 0.1735, 0.3492, 0.5469], ["F", "2i", 0.2342, 0.3127, 0.7857], ["F", "2i", 0.2987, 0.0774, 0.6388]], "relaxed_in": "r²SCAN+rVV10", "starting_structure": "a measured one from the Crystallography Open Database"}, "values": {"r²SCAN_gap_without_the_coupling_eV": 5.17, "r²SCAN_gap_with_the_coupling_eV": 5.17, "valence_top_at": "near k = (0.33, 0, 0.33)", "conduction_bottom_at": "zone-boundary point k = (0, 0.5, 0.5)", "valence_spin_splitting_meV": 0, "valence_spin_splitting_coefficient_α_eV_Å": 0, "conduction_spin_splitting_meV": 0, "conduction_spin_splitting_coefficient_α_eV_Å": 0}, "ground_state": {"method": "r²SCAN+rVV10", "program": "dft", "energy_above_hull_meV_per_atom": 169, "magnetic_order": "none"}, "notes_on_the_results": {"notes": ["Without the coupling, neither edge is a threefold level that lies clear of the other bands, so no split-off energy is given.", "The remaining notes are on the crystal's structure and ground state.", "Its volume ends 7% smaller than in the measured structure from which it began. The calculation leaves out thermal and zero-point expansion."]}, "run_times": {"this_property": ["r²SCAN single point, 2 runs (60 atoms): 12 s (3×3×3 k-mesh) and 25 s (80 k-points) on 16 vCPUs (Intel Xeon).", "r²SCAN single point with band energies, 2 runs (60 atoms, 3×3×3 k-mesh): 17 s (bands at 55 k-points) and 43 s (bands at 107 k-points) on 16 vCPUs.", "r²SCAN+SOC single point with band energies (60 atoms, 3×3×3 k-mesh, with a search for the band edges over many further k-points): 47 s on 16 vCPUs (Intel Xeon).", "Together these used 38 vCPU-minutes."]}}